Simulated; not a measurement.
{"formula": "MgTa4Se8", "space_group": "C2/m", "property": "orbital make-up of the electronic states", "method": {"name": "r²SCAN, with Löwdin's projections of the states", "program": "our DFT code", "known_error": "In our tests on 61 crystals, our DFT code and VASP agreed within 0.05 eV on a centre and 1 point on a share nine times in ten, but another choice of orbitals often changes a share by 10 to 60% of itself, and typically moves a centre by 0.1 eV, or by 0.3 for an early metal's d and 0.7 for a metal's p."}, "notes": ["Our DFT code projects the states on free atoms' orbitals, made orthogonal by Löwdin's method, and our own script averages over energy, so counts and shares are approximate.", "A shell's centre is the mean energy of the middle 80% of its filled states, over all its element's atoms, and its marks are the means around their 10% and 90% points. Its count includes its share of the bonds, so a formally empty shell has one too.", "Energies are from the valence-band top, and states are counted down to −17 eV. A shell may have gaps between its marks, so its centre is a mean and needn't be a level. Weight in a distant band can pull a mark far out, and the centre too.", "The shares of the highest filled and the lowest empty state are means over any states that are degenerate with them. Those within 0.3 eV can differ, since a flatter band nearby can outweigh that state.", "The rest of the states lies in shells that aren't named, such as most elements' outer s, or in no orbital, as between the atoms. Most metals' empty p shells aren't projected on, so their neighbours' counts and shares take in part of that weight.", "These states are calculated without spin–orbit coupling, which would split Se 4p and Ta 5d, and could mix or swap the make-up of the band edges.", "The remaining notes are on the crystal's structure and ground state.", "The ground state's two gaps alone don't show whether spin–orbit coupling has inverted the bands.", "r²SCAN can choose the wrong magnetic order, or give one to a crystal that really has none."], "caution": "The crystal's structure or ground state is in some doubt; see the notes after the results.", "structure": {"cell": {"a": 12.268, "b": 7.215, "c": 8.67, "beta": 131.26}, "sites": [["Mg", "2a", 0, 0, 0], ["Ta", "4h", 0, 0.3005, 0.5], ["Ta", "4i", 0.2834, 0, 0.5104], ["Se", "4i", 0.007, 0, 0.6999], ["Se", "4i", 0.443, 0, 0.2076], ["Se", "8j", 0.2183, 0.255, 0.2558]], "relaxed_in": "r²SCAN", "starting_structure": "a calculated one from the Alexandria database"}, "values": {"filled_shells": {"Ta 5d": {"electrons_per_atom": 3.9, "centre_eV": -2.85, "lower_mark_eV": null, "upper_mark_eV": -0.3}, "Se 4p": {"electrons_per_atom": 4.5, "centre_eV": -3.31, "lower_mark_eV": -5.4, "upper_mark_eV": -1.3}}, "shares_within_0.3_eV_of_the_valence_band_top_percent": {"Ta 5d": 72, "Se 4p": 24, "the rest": 4}, "shares_within_0.3_eV_of_the_conduction_band_bottom_percent": {"Ta 5d": 75, "Se 4p": 19, "the rest": 6}, "shares_of_the_highest_filled_state_percent": {"Ta 5d": 72, "Se 4p": 25, "the rest": 3}, "shares_of_the_lowest_empty_state_percent": {"Ta 5d": 72, "Se 4p": 18, "the rest": 10}}, "ground_state": {"method": "r²SCAN", "program": "our DFT code", "energy_above_hull_meV_per_atom": 52, "magnetic_order": "antiferromagnetic"}, "notes_on_the_results": {"notes": ["Part of Ta 5d lies far down, among the s bands, which pull its lower mark down to −8.3 eV, so that isn't given as a value.", "The remaining notes are on the crystal's structure and ground state.", "The crystal lies 52 meV per atom above another structure of this formula, one built by analogy with a form of MnNb₄Se₈, in space group P6_3/mmc.", "Only some starts reach its moments, and DFT often gives such a metal moments that the real one lacks, so this one's may not be real.", "In r²SCAN, a gap as narrow as this crystal's is often half the real one, or less."]}, "run_times": {"this_property": ["Our DFT code, r²SCAN single point with density of states (13 atoms, 7×7×7 k-mesh, 10×10×10 k-mesh for the density of states, spin-polarised): 9.6 min on 16 vCPUs (Intel Xeon)."]}}